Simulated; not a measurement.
{"formula": "Nd5Ga3", "space_group": "I4/mcm", "property": "Bader charges", "method": {"name": "r²SCAN, with Bader's analysis of the density", "program": "our DFT code", "known_error": "In our tests on ten compounds of lanthanides with 4f in the core, our DFT code's charge on the lanthanide was 0.03 to 0.08 e higher than VASP's, and no other element's differed by more."}, "notes": ["Sites are numbered by element in the order of the structure's list, and are given only where an element's atoms differ by 0.05 e or more.", "A Bader charge is not an oxidation state: in a salt it's usually smaller, and in an alloy it also counts how the atoms share the space.", "Our own script averages the atoms' charges, and gives any maximum of the density on a bond between two like atoms of a non-metal or metalloid to those atoms.", "Electrons between the atoms, as in an electride, count as an atom's unless the density has a maximum there.", "The remaining notes are on the crystal's structure and ground state.", "Nd is calculated as trivalent, with its 4f electrons held in the core, so their moment and levels are left out. Its PAW file is pslibrary's, regenerated with an added f projector that was set by agreement with VASP."], "caution": "The crystal's structure or ground state is in some doubt; see the notes after the results.", "structure": {"cell": {"a": 7.877, "c": 14.591}, "sites": [["Nd", "4c", 0, 0, 0], ["Nd", "16l", 0.1747, 0.6747, 0.1486], ["Ga", "4a", 0, 0, 0.25], ["Ga", "8h", 0.3839, 0.8839, 0]], "relaxed_in": "r²SCAN", "starting_structure": "a calculated one from the Materials Project"}, "values": {"mean_charges_e": {"Nd": 1.05, "Ga": -1.75}, "charges_of_unlike_sites_e": {"Nd1": 1.11, "Nd2": 1.03, "Ga1": -2.05, "Ga2": -1.6}, "mean_basin_volumes_Å3": {"Nd": 26.0, "Ga": 32.1}}, "ground_state": {"method": "r²SCAN", "program": "our DFT code", "energy_above_hull_meV_per_atom": 14, "magnetic_order_without_4f_moments": "ferromagnetic", "kind_of_order_is_decided_in_this_method": false}, "notes_on_the_results": {"notes": ["The remaining notes are on the crystal's structure and ground state.", "The crystal lies 14 meV per atom above another structure of this formula, one built by analogy with a form of Pr₅Ga₃, in space group P4/ncc.", "The magnetic order is undecided, since the lowest states are too close to rank with confidence. DFT often gives a metal weak moments, outside its 4f shells, that the real one lacks, so this one's may not be real."]}, "run_times": {"this_property": ["Our DFT code, r²SCAN single point with Bader charges, 2 runs (16 atoms, 200 k-points, spin-polarised): 43 to 64 s each on 16 vCPUs (AMD EPYC)."]}}